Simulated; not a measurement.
{"material": "amorphous SiO₂/largely crystalline HfO₂ with an oxide layer of 50% C and 50% Dy", "family": "dipole layers between amorphous silica and largely crystalline hafnia", "design": {"dopant": "Dy", "codopant": "C", "share": 50}, "added_cations_1e14_per_cm2": {"C": 3.63, "Dy": 3.63}, "method": "Learned potentials made this structure. NEP89 quenched the two films, and PET-MAD relaxed them, and then, with every mass set to 25 u, melted the middle of the stack at 5000 K, held it at 3200 K for 4.5 ps, cooled it to 1400 K in 9 ps and then to 100 K, and relaxed it. r²SCAN in our DFT code at 500 eV (PAW, Γ point, dipole correction) then relaxed it for up to 12 steps, towards 0.12 eV/Å. Atoms tagged 0 stayed where the potentials put them, and those tagged 2 moved as one body. The undoped stacks' and crystalline oxides' values were calculated beforehand in our DFT code, with the same PAW files. A threshold shift is the vacuum step of a blank, which is the same stack with a layer of HfO₂, less this stack's. The learned potential is poor for open 4f shells, so it melted Y in place of Dy, and only the DFT relaxation tells the two apart. There Dy is trivalent, with its 4f electrons held in the core, so their levels are left out of the gap. In trials with C alone, no chain of bonds joined the silica to the hafnia in 12 of 16 cells. The shift of such a cell is that of two separate faces with the oxide between them, and not of a bonded gate stack. About half of the carbon was free CO₂.", "check_against_measurements": "This method missed its check: for six elements, differences between mean shifts were 0.32 V off, where 0.25 was allowed and predicting no change gives 0.44. That supports a large change's direction, and not its size. The other quantities are unchecked. No measured shift was compared for C. Measured with Dy alone, in other stacks: about −0.25 V from a 1 nm cap, of which an unknown share reached the interface (Van Elshocht et al., Journal of Vacuum Science and Technology B 27, 209, 2009).", "limits": "There is no silicon channel, gate metal or fixed charge, and the layer was put at the interface by hand. The potentials have no explicit long-range electrostatics. PET-MAD's energies favour large dipoles more than r²SCAN's do, so it probably exaggerates differences between layers. The slab's free faces can set its gap. The melt's height is fixed by an assumed volume for each oxide, which the added thickness mostly repeats.", "note": "This is one small glass. Its step scatters from glass to glass by 0.6 to 1.2 V, depending on the layer, so only the mean of many is a prediction. A state's shares are as our DFT code divides it among the atoms, and another division would give other shares.", "caution": "Some of these results are doubtful; see the notes after them.", "zero_of_the_shifts": "The blank only adds HfO₂ to HfO₂, which should shift nothing, yet its vacuum step lies 0.26 ± 0.05 V from that of the stack with no layer, for an unknown cause. So the zero of these shifts is unsure by about that much, and those from the blank were mostly more negative than the measured ones.", "threshold_shift_of_all_cells_V": {"mean": -0.302, "standard_error": 0.087, "cells": 124, "mean_from_the_stack_with_no_layer": -0.033}, "r2SCAN": {"vacuum_step_hafnia_less_silica_eV": -2.386, "slab_gap_eV": 2.932, "highest_filled_state_shares": {"O": 0.94, "Si": 0.01, "Hf": 0.0, "C": 0.0, "Dy": 0.05}, "lowest_empty_state_shares": {"O": 0.4, "Si": 0.0, "Hf": 0.6, "C": 0.0, "Dy": 0.0}, "threshold_shift_V": 1.021, "largest_force_left_eV_per_angstrom": 1.099, "dopants": {"C": {"effective_coordination_number": 2.16, "oxygen_bond_angstrom": 1.191, "share_of_its_oxygens_on_Si": 0.22, "share_of_its_oxygens_on_Hf": 0.0}, "Dy": {"effective_coordination_number": 3.91, "oxygen_bond_angstrom": 2.182, "share_of_its_oxygens_on_Si": 0.5, "share_of_its_oxygens_on_Hf": 0.5}}, "Si_O_Si_bridges": 39, "oxygens_on_one_Si": 18, "O_O_bonds": 0}, "structure_from_the_learned_potentials": {"cell_angstrom": [10.5, 10.5, 30.0], "elements": "O O O O O Si Si O Si Si Si Si O O O O O O Si O O O Si O Si Si O Si Si O O O O O O Si O O O O Si O O O O Si Si Si O O O Si Si Si O O O O O O O Si O O O Si O O Si Si O O Hf O O O Hf Hf O O O O Hf O O Hf O O Hf O Hf O O O Hf O O O O O Hf Hf O O O O O O O Hf O O O O O O O Hf Hf Hf Hf O O O O O Hf O O Hf Hf O O Hf Hf O O Hf Hf O Hf Hf O O O O C C Dy O O O Dy O O C O O C O Dy Dy O O O O", "tags": "0001110111010010110000111011001110100011000101001010110000100111100011111221121121211121112222111222211222222112111211222111222222121121121112211111111111111111111111", "positions_angstrom": [[0.65, 7.372, 8.76], [7.923, 1.244, 8.989], [8.606, 9.774, 5.976], [9.881, 4.163, 12.447], [3.157, 0.828, 11.084], [7.687, 6.946, 10.144], [7.054, 9.508, 6.418], [5.334, 5.074, 11.247], [8.025, 2.816, 9.289], [9.077, 8.399, 16.533], [3.577, 5.791, 7.35], [3.323, 2.692, 19.902], [9.646, 9.429, 8.283], [1.666, 3.479, 5.424], [9.058, 7.757, 10.249], [0.365, 2.667, 7.522], [0.798, 4.579, 10.239], [3.572, 8.489, 9.487], [6.63, 6.561, 7.154], [2.725, 1.775, 7.045], [2.504, 6.864, 6.751], [7.392, 6.573, 8.598], [4.002, 9.859, 17.054], [0.874, 2.103, 11.265], [6.082, 3.687, 11.419], [6.426, 0.661, 8.726], [5.61, 0.493, 10.138], [8.447, 4.932, 12.387], [10.016, 9.482, 6.715], [9.395, 3.806, 5.651], [9.207, 2.992, 10.308], [8.094, 5.543, 10.952], [4.809, 10.417, 12.729], [0.58, 0.2, 6.532], [5.231, 2.4, 11.98], [1.262, 1.297, 7.535], [8.175, 3.65, 7.964], [7.003, 2.709, 5.724], [6.647, 3.252, 10.0], [2.785, 3.03, 9.786], [0.353, 3.848, 6.375], [1.536, 0.612, 8.963], [5.041, 6.431, 7.442], [4.664, 2.174, 19.198], [3.737, 4.37, 6.605], [4.248, 5.727, 12.342], [5.783, 1.675, 6.034], [3.136, 2.977, 6.04], [6.527, 7.744, 10.839], [4.432, 2.27, 5.307], [5.051, 10.324, 18.205], [7.929, 3.869, 6.377], [2.425, 4.63, 10.083], [2.058, 1.618, 10.223], [6.676, 9.743, 7.991], [6.801, 7.912, 6.249], [5.627, 1.62, 7.668], [6.175, 0.134, 5.592], [3.561, 4.086, 20.693], [0.434, 5.36, 6.992], [0.163, 8.031, 6.298], [10.266, 8.541, 9.538], [0.398, 9.334, 10.787], [7.664, 8.291, 17.332], [1.304, 0.079, 14.456], [0.928, 6.899, 7.205], [2.892, 5.455, 8.782], [7.207, 5.324, 6.267], [4.734, 0.912, 11.447], [10.496, 3.477, 11.088], [2.882, 5.26, 11.504], [4.499, 4.894, 13.701], [10.256, 2.321, 18.985], [1.543, 0.086, 22.68], [10.288, 8.191, 24.691], [6.574, 4.184, 20.102], [10.314, 7.362, 19.244], [3.291, 1.502, 23.164], [4.604, 9.604, 15.554], [10.343, 3.787, 20.652], [6.792, 0.133, 24.635], [8.542, 1.118, 18.894], [10.289, 6.751, 23.167], [1.237, 8.54, 20.065], [1.857, 3.059, 19.311], [8.544, 4.879, 20.453], [5.039, 7.866, 22.877], [10.292, 1.003, 20.947], [1.564, 10.421, 20.488], [5.106, 6.938, 19.143], [5.04, 9.339, 24.265], [8.551, 5.337, 22.681], [3.29, 0.133, 24.637], [8.537, 7.863, 22.879], [1.514, 4.916, 20.617], [3.134, 1.401, 20.953], [1.479, 5.628, 14.587], [6.786, 8.192, 24.693], [5.04, 2.617, 22.873], [6.791, 5.382, 24.636], [5.04, 4.088, 24.264], [3.084, 7.706, 19.376], [3.181, 8.579, 17.622], [10.293, 5.382, 24.64], [3.29, 5.384, 24.638], [3.291, 8.193, 24.691], [8.551, 0.086, 22.681], [1.542, 5.336, 22.681], [10.292, 0.131, 24.638], [0.761, 0.471, 16.529], [8.517, 6.312, 19.071], [8.54, 2.614, 22.878], [3.295, 6.526, 21.081], [1.062, 7.619, 13.483], [0.985, 0.429, 18.663], [1.539, 7.864, 22.88], [6.562, 9.403, 20.252], [3.347, 0.23, 14.415], [3.288, 6.753, 23.166], [6.788, 6.753, 23.167], [1.54, 9.338, 24.266], [10.302, 7.692, 17.309], [6.87, 6.582, 21.061], [8.765, 3.681, 18.796], [5.045, 0.09, 22.68], [10.292, 2.942, 24.688], [8.54, 9.337, 24.266], [6.788, 2.943, 24.69], [1.543, 2.614, 22.877], [1.542, 4.088, 24.266], [8.346, 0.064, 20.536], [3.292, 2.942, 24.69], [6.732, 1.303, 21.0], [7.085, 7.779, 19.186], [6.789, 1.504, 23.165], [8.957, 8.765, 19.847], [4.385, 6.559, 16.04], [8.543, 4.088, 24.265], [5.053, 0.261, 20.21], [10.314, 6.276, 21.026], [5.173, 5.496, 20.621], [10.291, 1.501, 23.164], [5.041, 5.338, 22.679], [3.5, 9.456, 20.383], [3.72, 9.527, 7.42], [2.839, 0.445, 16.58], [5.241, 6.971, 15.399], [3.649, 9.002, 8.453], [5.498, 3.262, 14.553], [0.089, 2.198, 17.0], [8.186, 9.52, 12.903], [8.506, 6.221, 13.417], [6.206, 8.621, 12.689], [4.389, 7.28, 12.632], [6.165, 7.373, 14.807], [1.279, 6.613, 14.036], [8.298, 5.491, 15.544], [8.986, 7.594, 15.033], [8.582, 6.36, 14.768], [9.611, 9.873, 16.164], [6.838, 2.675, 18.374], [10.189, 9.563, 12.821], [7.209, 3.856, 12.671], [6.229, 3.154, 16.492], [3.814, 2.011, 14.465], [1.621, 6.18, 19.055]]}, "structure_after_r2SCAN": {"cell_angstrom": [10.5, 10.5, 30.0], "elements": "O O O O O Si Si O Si Si Si Si O O O O O O Si O O O Si O Si Si O Si Si O O O O O O Si O O O O Si O O O O Si Si Si O O O Si Si Si O O O O O O O Si O O O Si O O Si Si O O Hf O O O Hf Hf O O O O Hf O O Hf O O Hf O Hf O O O Hf O O O O O Hf Hf O O O O O O O Hf O O O O O O O Hf Hf Hf Hf O O O O O Hf O O Hf Hf O O Hf Hf O O Hf Hf O Hf Hf O O O O C C Dy O O O Dy O O C O O C O Dy Dy O O O O", "tags": "0001110111010010110000111011001110100011000101001010110000100111100011111221121121211121112222111222211222222112111211222111222222121121121112211111111111111111111111", "positions_angstrom": [[0.65, 7.372, 8.76], [7.923, 1.244, 8.989], [8.606, 9.774, 5.976], [9.862, 4.138, 12.403], [3.111, 0.735, 11.101], [7.665, 6.889, 10.162], [7.054, 9.508, 6.418], [5.236, 4.953, 11.166], [7.992, 2.81, 9.274], [9.211, 8.143, 16.193], [3.577, 5.791, 7.35], [3.542, 1.992, 19.392], [9.646, 9.429, 8.283], [1.666, 3.479, 5.424], [9.025, 7.76, 10.296], [0.365, 2.667, 7.522], [0.771, 4.514, 10.151], [3.618, 8.366, 9.815], [6.63, 6.561, 7.154], [2.725, 1.775, 7.045], [2.504, 6.864, 6.751], [7.392, 6.573, 8.598], [4.329, 9.134, 16.506], [0.863, 2.086, 11.237], [5.985, 3.565, 11.335], [6.426, 0.661, 8.726], [5.553, 0.412, 10.048], [8.369, 4.764, 12.228], [10.016, 9.482, 6.715], [9.395, 3.806, 5.651], [9.153, 2.987, 10.316], [8.11, 5.415, 10.796], [4.883, 10.137, 12.512], [0.58, 0.2, 6.532], [5.19, 2.233, 11.916], [1.262, 1.297, 7.535], [8.175, 3.65, 7.964], [7.003, 2.709, 5.724], [6.557, 3.174, 9.911], [2.805, 2.98, 9.783], [0.353, 3.848, 6.375], [1.536, 0.612, 8.963], [5.041, 6.431, 7.442], [4.868, 1.476, 18.668], [3.737, 4.37, 6.605], [4.178, 5.542, 12.321], [5.783, 1.675, 6.034], [3.136, 2.977, 6.04], [6.506, 7.538, 10.997], [4.432, 2.27, 5.307], [5.336, 9.663, 17.671], [7.929, 3.869, 6.377], [2.4, 4.573, 10.036], [2.05, 1.581, 10.226], [6.676, 9.743, 7.991], [6.801, 7.912, 6.249], [5.627, 1.62, 7.668], [6.175, 0.134, 5.592], [3.801, 3.378, 20.187], [0.434, 5.36, 6.992], [0.163, 8.031, 6.298], [10.242, 8.522, 9.525], [0.407, 9.291, 10.762], [7.837, 7.86, 16.979], [1.34, -0.532, 14.082], [0.928, 6.899, 7.205], [2.892, 5.455, 8.782], [7.207, 5.324, 6.267], [4.711, 0.747, 11.358], [10.481, 3.439, 11.047], [2.792, 5.171, 11.489], [4.452, 4.526, 13.552], [10.474, 1.678, 18.528], [1.768, -0.661, 22.149], [10.512, 7.444, 24.159], [6.785, 3.47, 19.573], [10.538, 6.686, 18.687], [3.515, 0.756, 22.632], [4.92, 9.107, 14.984], [10.559, 3.121, 20.156], [7.017, -0.614, 24.104], [8.803, 0.418, 18.396], [10.513, 6.004, 22.636], [1.486, 7.846, 19.488], [2.077, 2.396, 18.835], [8.755, 4.208, 19.908], [5.264, 7.119, 22.345], [10.518, 0.297, 20.462], [1.791, 9.707, 19.976], [5.362, 6.241, 18.683], [5.265, 8.592, 23.734], [8.776, 4.59, 22.15], [3.514, -0.614, 24.105], [8.761, 7.116, 22.348], [1.747, 4.246, 20.07], [3.359, 0.689, 20.429], [1.593, 5.228, 14.309], [7.011, 7.445, 24.162], [5.264, 1.87, 22.342], [7.016, 4.635, 24.104], [5.265, 3.341, 23.733], [3.328, 6.992, 18.809], [3.679, 7.735, 17.018], [10.517, 4.635, 24.109], [3.515, 4.637, 24.107], [3.515, 7.446, 24.16], [8.776, -0.661, 22.15], [1.767, 4.589, 22.15], [10.517, -0.616, 24.107], [0.937, -0.078, 16.112], [8.76, 5.636, 18.494], [8.765, 1.867, 22.347], [3.492, 5.809, 20.524], [0.808, 6.955, 12.962], [1.192, -0.207, 18.202], [1.764, 7.117, 22.349], [6.782, 8.709, 19.775], [3.37, -0.318, 14.018], [3.513, 6.006, 22.634], [7.012, 6.006, 22.636], [1.765, 8.591, 23.735], [10.524, 7.481, 16.866], [7.128, 5.833, 20.544], [8.956, 2.997, 18.304], [5.269, -0.657, 22.149], [10.517, 2.194, 24.157], [8.765, 8.59, 23.734], [7.013, 2.196, 24.158], [1.768, 1.867, 22.345], [1.767, 3.34, 23.734], [8.582, -0.641, 20.024], [3.517, 2.195, 24.159], [6.957, 0.603, 20.469], [7.304, 7.091, 18.741], [7.014, 0.757, 22.634], [9.188, 8.03, 19.442], [4.525, 5.037, 16.239], [8.768, 3.341, 23.734], [5.282, -0.435, 19.67], [10.549, 5.597, 20.488], [5.4, 4.763, 20.097], [10.516, 0.754, 22.633], [5.266, 4.592, 22.148], [3.73, 8.756, 19.781], [3.691, 9.457, 7.766], [3.014, -0.413, 16.148], [5.224, 5.728, 15.6], [3.655, 8.908, 8.79], [5.304, 2.762, 14.318], [0.4, 1.684, 16.582], [8.034, 9.367, 12.951], [8.218, 6.059, 13.251], [6.18, 8.321, 12.941], [4.282, 7.055, 12.782], [6.0, 6.423, 15.063], [1.216, 6.078, 13.63], [8.805, 5.267, 15.297], [9.08, 7.428, 14.672], [8.72, 6.155, 14.505], [9.608, 9.64, 15.816], [7.06, 1.937, 17.885], [10.022, 9.075, 12.726], [7.162, 3.684, 12.513], [6.374, 2.605, 16.087], [3.616, 1.499, 14.259], [1.822, 5.498, 18.478]]}, "notes_on_the_results": {"known_limit": "Where our DFT code holds a lanthanide's 4f shell in the core, it uses pslibrary's PAW files with an added f projector. That projector was set by agreement with VASP, so a repeat in VASP isn't wholly independent. "}, "run_times": ["melt and quench of 2 cells with the learned potential PET-MAD, 64 runs (166 atoms): 3,417 to 6,874 s each on 4 vCPUs (AMD EPYC, Intel Xeon).", "r²SCAN relaxation in our DFT code, 124 runs (166 atoms): 164 to 922 s each on 16 vCPUs (AMD EPYC, Intel Xeon).", "HSE06 single point in our DFT code, 4 runs (166 atoms): 474 to 797 s each on 16 vCPUs (AMD EPYC, Intel Xeon)."]}